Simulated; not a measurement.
{"formula": "Ag2TeS3", "space_group": "Cc", "property": "phonon spectrum", "method": {"name": "harmonic phonons by finite displacements in r²SCAN", "program": "The DFT code for the forces and phonopy 4.13 for the dynamical matrices, with our own scripts for the force constants, their interpolation and the sums", "known_error": "In our tests of r²SCAN on insulators without moments, the highest optical frequency at Γ, without any longitudinal shift, was typically 1.3% from the measured one (91 crystals) and the entropy at 298 K 1.2% (62), with nine in ten within about 6 and 4%, but one soft polar mode was 30% too low. Those tests had phonopy's usual interpolation, and not this one, which hasn't been tested against measurement. It's least sure for the softest sound waves, which it can make too stiff or too soft, and so for the displacements, above all in layers, chains or molecules."}, "notes": ["The force constants are from frozen waves at 6 distinct wavevectors, on a superlattice that is at least 13 Å across.", "The LO–TO splitting is from Born charges and ε∞ found by perturbation theory with r²SCAN.", "The optical frequencies at Γ are without the shift of the longitudinal modes.", "The sums over the modes are given whether or not the crystal survives to each temperature, and leave out anharmonicity and thermal expansion.", "An instability between the calculated wavevectors could be missed, as could a weak one to a uniform strain.", "The Debye temperature is that of a Debye spectrum with the same mean frequency, and can lie far from the usual one, which rests on the sound waves.", "Wavevectors q are in the reciprocal axes of the conventional cell. After ≡ comes the shortest equivalent one.", "The values leave out spin–orbit coupling.", "The remaining notes are on the crystal's structure and ground state.", "r²SCAN puts Cu's and Ag's filled d levels too high, so such a compound's gap is typically 0.6 to 1.1 eV too narrow, and can close."], "structure": {"cell": {"a": 6.832, "b": 11.562, "c": 7.987, "beta": 115.79}, "sites": [["Ag", "4a", 0, 0.0499, 0], ["Ag", "4a", 0.004, 0.2808, 0.455], ["Te", "4a", 0.0149, 0.3954, 0.9857], ["S", "4a", 0.2308, 0.2287, 0.1007], ["S", "4a", 0.2598, 0.4601, 0.6801], ["S", "4a", 0.281, 0.128, 0.6375]], "relaxed_in": "r²SCAN", "starting_structure": "a measured one from the Crystallography Open Database"}, "values": {"has_imaginary_modes": false, "highest_frequency_cm-1": 367, "optical_frequencies_at_gamma_cm-1": [32, 34, 36, 41, 45, 46, 53, 57, 61, 72, 79, 87, 99, 101, 114, 146, 150, 166, 181, 188, 190, 197, 211, 223, 232, 234, 242, 304, 310, 318, 319, 353, 364], "highest_longitudinal_frequency_at_gamma_cm-1": 367, "frequencies_at_zone_boundary_cm-1": {"q = (0, 0, 1/2)": [22, 22, 28, 28, 38, 38, 45, 45, 50, 50, 60, 60, 80, 80, 94, 94, 98, 98, 149, 149, 181, 181, 189, 189, 205, 205, 232, 232, 235, 235, 307, 307, 319, 319, 361, 361], "q = (1/2, 1/2, 1/2)": [24, 29, 34, 38, 38, 40, 41, 44, 50, 56, 58, 68, 74, 80, 94, 99, 102, 107, 144, 156, 161, 173, 192, 197, 209, 213, 223, 230, 233, 239, 309, 318, 323, 332, 351, 363], "q = (1, 0, 0) ≡ (0, 1, 0)": [25, 29, 29, 33, 37, 39, 43, 49, 52, 52, 55, 63, 75, 81, 96, 101, 103, 107, 149, 159, 159, 163, 188, 196, 209, 216, 219, 227, 238, 240, 309, 315, 322, 335, 353, 364], "q = (1/2, 1/2, 0)": [29, 31, 32, 37, 39, 40, 43, 45, 50, 57, 61, 66, 76, 80, 94, 98, 101, 102, 154, 154, 159, 172, 186, 201, 207, 211, 223, 229, 231, 243, 310, 315, 322, 331, 357, 360], "q = (1, 0, 1/2) ≡ (0, 1, 1/2)": [30, 30, 34, 34, 38, 38, 47, 47, 56, 56, 59, 59, 81, 81, 98, 98, 102, 102, 154, 154, 163, 163, 198, 198, 212, 212, 227, 227, 234, 234, 311, 311, 323, 323, 360, 360]}, "dispersion_cm-1": {"(ζ, 0, 0)": {"ζ = 0": [0, 0, 0, 33, 33, 36, 41, 45, 46, 53, 57, 61, 72, 81, 88, 99, 101, 114, 147, 150, 169, 181, 189, 190, 200, 211, 226, 232, 235, 242, 310, 318, 319, 323, 357, 364], "ζ = 1/2*": [29, 31, 34, 36, 38, 40, 44, 44, 52, 55, 63, 65, 78, 79, 95, 99, 99, 101, 153, 155, 161, 172, 185, 202, 208, 210, 223, 228, 233, 242, 311, 315, 326, 327, 356, 359], "ζ = 1": [25, 29, 29, 33, 37, 39, 43, 49, 52, 52, 55, 63, 75, 81, 96, 101, 103, 107, 149, 159, 159, 163, 188, 196, 209, 216, 219, 227, 238, 240, 309, 315, 322, 335, 353, 364]}, "(0, ζ, 0)": {"ζ = 0": [0, 0, 0, 32, 34, 36, 41, 46, 46, 53, 59, 62, 74, 79, 87, 99, 101, 114, 146, 152, 166, 185, 188, 192, 197, 214, 223, 234, 236, 243, 304, 314, 319, 335, 353, 367], "ζ = 1/2*": [17, 27, 31, 33, 37, 40, 41, 45, 49, 53, 56, 62, 70, 81, 91, 99, 105, 109, 146, 157, 164, 174, 188, 193, 204, 212, 223, 231, 237, 241, 307, 313, 320, 334, 353, 366], "ζ = 1": [25, 29, 29, 33, 37, 39, 43, 49, 52, 52, 55, 63, 75, 81, 96, 101, 103, 107, 149, 159, 159, 163, 188, 196, 209, 216, 219, 227, 238, 240, 309, 315, 322, 335, 353, 364]}, "(0, 0, ζ)": {"ζ = 0": [0, 0, 0, 33, 34, 36, 41, 45, 46, 53, 57, 61, 72, 80, 88, 99, 101, 114, 147, 150, 168, 181, 190, 190, 198, 211, 228, 232, 235, 242, 304, 310, 318, 323, 356, 364], "ζ = 1/4*": [12, 16, 27, 31, 36, 37, 40, 46, 46, 53, 56, 62, 76, 79, 90, 96, 99, 109, 148, 150, 172, 183, 188, 190, 200, 209, 229, 233, 235, 240, 305, 309, 318, 321, 358, 363], "ζ = 1/2": [22, 22, 28, 28, 38, 38, 45, 45, 50, 50, 60, 60, 80, 80, 94, 94, 98, 98, 149, 149, 181, 181, 189, 189, 205, 205, 232, 232, 235, 235, 307, 307, 319, 319, 361, 361]}}, "density_of_states": {"bin_width_cm-1": 20, "percent_of_modes": [1, 15, 14, 7, 8, 5, 0, 6, 5, 5, 6, 10, 1, 0, 0, 7, 4, 3, 3]}, "mean_frequency_cm-1": 151, "mean_frequency_by_element_cm-1": {"Ag": 63, "Te": 125, "S": 218}, "debye_temperature_of_the_mean_frequency_K": 289, "widest_gap_cm-1": 60, "branch_groups": [{"branches": 18, "range_cm-1": [0, 114], "kinetic_energy_percent": {"Ag": 61, "Te": 26, "S": 13}}, {"branches": 12, "range_cm-1": [143, 244], "kinetic_energy_percent": {"S": 88}}, {"branches": 4, "range_cm-1": [304, 335], "kinetic_energy_percent": {"S": 82, "Te": 18}}, {"branches": 2, "range_cm-1": [350, 367], "kinetic_energy_percent": {"S": 87, "Te": 13}}], "zero_point_energy_meV_per_atom": 28.0, "vibrational_free_energy_meV_per_atom": {"50 K": 26, "100 K": 19, "200 K": -8, "298 K": -45, "600 K": -203, "1000 K": -472}, "vibrational_entropy_J_per_K_mol_atoms": {"50 K": 8.9, "100 K": 18.5, "200 K": 32.1, "298 K": 41.2, "600 K": 58.0, "1000 K": 70.7}, "isochoric_heat_capacity_J_per_K_mol_atoms": {"50 K": 10.8, "100 K": 16.9, "200 K": 21.9, "298 K": 23.4, "600 K": 24.5, "1000 K": 24.8}, "isochoric_specific_heat_at_298_K_J_per_g_K": 0.32, "mean_on_site_force_constant_N_per_m": {"Ag": 38, "Te": 189, "S": 104}, "rms_displacement_along_one_axis_at_298_K_Å": {"Ag": 0.195, "Te": 0.126, "S": 0.14}, "rms_displacement_along_one_axis_at_0_K_Å": {"Ag": 0.058, "Te": 0.042, "S": 0.058}, "rms_displacement_by_axis_at_298_K_Å": {"Ag": {"a": 0.188, "b": 0.198, "c": 0.204}, "Te": {"a": 0.133, "b": 0.118, "c": 0.135}, "S": {"a": 0.136, "b": 0.13, "c": 0.157}}}, "ground_state": {"method": "r²SCAN", "program": "dft", "energy_above_hull_meV_per_atom": 0, "magnetic_order": "none"}, "notes_on_the_results": {"notes": ["For the interpolation, each force constant, apart from the dipoles' part, which is summed by Ewald's method, is shared among its pair's periodic images, with weights that fall as the seventh power of their distance, and the shares are then adjusted to meet Born and Huang's conditions of rotational invariance and zero stress. That leaves the modes at the superlattice's own wavevectors as they were calculated.", "The zone's boundary is listed only where a wave doubles the cell. The softest mode there has 62% of its kinetic energy on Ag, 22% on Te and 16% on S. Ag moves furthest.", "The dispersion's lines are in the reciprocal axes of the conventional cell, and run from Γ up to the wave that doubles the primitive cell. A point with * is interpolated, which is least sure for the lowest branches, and can make a real mode imaginary, or an imaginary one real. At ζ = 0 the longitudinal modes have their shift for that direction."]}, "run_times": {"this_property": ["r²SCAN single point (12 atoms, 128 k-points): 44 s on 4 vCPUs (AMD EPYC).", "r²SCAN single point, 162 runs: from 13 s (12 atoms, 128 k-points) to 88 s (24 atoms, 64 k-points) on 16 vCPUs, summing to 85 min.", "r²SCAN DFPT permittivity and Born charges with their ground state (12 atoms, 63 k-points, further k-points of its own for the field's response): 45 s on 16 vCPUs (AMD EPYC).", "phonopy, phonon spectrum and thermal properties from given force constants (12 atoms): 8 s on 4 vCPUs (Intel Xeon).", "phonopy, phonon spectrum and thermal properties from given force constants (12 atoms): 15 s on 1 vCPU (Intel Xeon).", "phonopy, phonon density of states from given force constants (12 atoms): 5 s on 1 vCPU (Intel Xeon).", "phonopy, phonon dispersion from given force constants (12 atoms): 1 s on 1 vCPU (Intel Xeon).", "Together these used 23 vCPU-hours."]}}